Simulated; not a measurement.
{"formula": "CsNaRe2O8", "space_group": "P-3m1", "property": "relaxed structure and formation energy", "method": {"name": "r²SCAN", "program": "our DFT code", "known_error": "On oxides and halides in our tests, it missed measured formation enthalpies by 0.07 eV per atom and volumes by 1% on average. Its competing phases and elements may have used any of our builds. Put on one zero, their energies agreed within 0.13 meV per atom in nine of ten, but about one magnetic run in fifty ended in another state."}, "notes": ["A learned potential took the relaxation's first steps, and DFT finished it. No distortion of lower symmetry was looked for, except any that an order of spins or orbitals brings, so the crystal may be unstable against one.", "The values with spin–orbit coupling rest on a further run, with no atom moved. All the others leave it out. In our tests on six compounds, our DFT code and VASP differed by 0.01 eV per atom on average in the coupling's effect on the formation energy.", "The hull is built from a list of measured and predicted phases of these elements, in the same method. Most of those were relaxed by a learned potential and then loosely by DFT, which in a few left the potential's cell as it was.", "In our tests the cohesive energies of 22 transition metals missed by 0.4 eV per atom on average, and a compound carries its elements' errors in proportion.", "A label such as O1 counts that element's sites, in the structure's order.", "The formation energy is relative to bcc Cs, bcc Na, hcp Re and O₂ molecules.", "Our list of phases has no other structure of this formula, so none was compared.", "The gap in r²SCAN is typically 20 to 30% too narrow, by our tests."], "structure": {"cell": {"a": 6.044, "c": 8.046}, "sites": [["Cs", "1a", 0, 0, 0], ["Na", "1b", 0, 0, 0.5], ["Re", "2d", "1/3", "2/3", 0.2511], ["O", "2d", "1/3", "2/3", 0.0362], ["O", "6i", 0.1769, 0.8231, 0.3198]], "relaxed_in": "r²SCAN", "before_relaxation": {"source": "a calculated one from the Alexandria database", "space_group": "P-3m1", "cell": {"a": 6.144, "c": 8.284}, "sites": [["Cs", "1a", 0, 0, 0], ["Na", "1b", 0, 0, 0.5], ["Re", "2d", "1/3", "2/3", 0.2528], ["O", "2d", "1/3", "2/3", 0.0412], ["O", "6i", 0.1771, 0.8229, 0.3206]]}}, "values": {"formation_energy_eV_per_atom": -2.006, "energy_above_hull_meV_per_atom": 14, "cohesive_energy_eV_per_atom": 5.3, "band_gap_eV": 4.94, "gap_is_direct": false, "least_direct_gap_eV": 4.95, "density_g_per_cm3": 4.28, "volume_Å3_per_atom": 21.21, "magnetic_order": "none", "formation_energy_with_spin_orbit_eV_per_atom": -1.994, "band_gap_with_spin_orbit_eV": 4.92, "least_direct_gap_with_spin_orbit_eV": 4.92, "dimensions_of_bonding": 3, "is_polar": false, "nearest_neighbours_Å": {"Re–O": 1.73, "Na–O": 2.35, "Cs–O": 3.17}, "neighbours": {"Cs": "12 O (6 at 3.17 and 6 at 3.50 Å)", "Na": "6 O at 2.35 Å [NaO₆ octahedron, angles 86 to 94°]", "Re": "4 O at 1.73 Å [ReO₄ tetrahedron]", "O1": "1 Re at 1.73 Å and 3 Cs at 3.50 Å", "O2": "1 Re at 1.73 Å, 1 Na at 2.35 Å and 1 Cs at 3.17 Å"}, "lowest_mixture_of_other_formulas": [{"formula": "CsReO4", "space_group": "Pnma", "share_of_atoms": 0.5, "formation_energy_eV_per_atom": -2.056, "structure_is_from": "the Materials Project"}, {"formula": "NaReO4", "space_group": "I4_1/a", "share_of_atoms": 0.5, "formation_energy_eV_per_atom": -1.983, "structure_is_from": "the Materials Project"}], "energy_above_that_mixture_meV_per_atom": 14}, "notes_on_the_results": {"notes": ["Through its 6 O, Na shares corners with 6 Re. Through its 4 O, Re shares corners with 3 Na. That count leaves out Cs.", "No moments survive from a start with parallel spins.", "The band gap is indirect, from Γ to a point near k = (0.03, 0.38, 0.3). The least direct gap lies at Γ. Here k is in the reciprocal axes of the conventional cell."]}, "run_times": {"relaxation_and_ground_state": ["The learned potential PET-MAD, first guess at the structure, which DFT may not use (12 atoms): 12 s on 4 vCPUs (Intel Xeon).", "Our DFT code, r²SCAN single point, 3 runs (12 atoms): from 5 s (36 k-points) to 11 s (144 k-points) on 4 vCPUs (Intel Xeon), summing to 27 s.", "Our DFT code, r²SCAN relaxation (12 atoms, 36 k-points, 5 steps): 15 s on 4 vCPUs (Intel Xeon).", "Our DFT code, r²SCAN single point with band energies, 3 runs (12 atoms, 36 k-points): from 7 s (bands at 12 k-points) to 15 s (bands at 47 k-points) on 4 vCPUs (Intel Xeon), summing to 31 s.", "Our DFT code, r²SCAN+SOC single point with band energies (12 atoms, 36 k-points, bands at 8 k-points): 6 s on 16 vCPUs (Intel Xeon).", "Together these used 7.3 vCPU-minutes."]}}